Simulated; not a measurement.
{"formula": "NaCaPS4", "space_group": "P2_1/m", "property": "orbital make-up of the electronic states", "method": {"name": "r²SCAN, with Löwdin's projections of the states", "program": "our DFT code", "known_error": "In our tests on 61 crystals, our DFT code and VASP agreed within 0.05 eV on a centre and 1 point on a share nine times in ten, but another choice of orbitals often changes a share by 10 to 60% of itself, and typically moves a centre by 0.1 eV, or by 0.3 for an early metal's d and 0.7 for a metal's p."}, "notes": ["Our DFT code projects the states on free atoms' orbitals, made orthogonal by Löwdin's method, and our own script averages over energy, so counts and shares are approximate.", "A shell's centre is the mean energy of the middle 80% of its filled states, over all its element's atoms, and its marks are the means around their 10% and 90% points. Its count includes its share of the bonds, so a formally empty shell has one too.", "Energies are from the valence-band top, and states are counted down to −17 eV. A shell may have gaps between its marks, so its centre is a mean and needn't be a level. Weight in a distant band can pull a mark far out, and the centre too.", "The shares of the highest filled and the lowest empty state are means over any states that are degenerate with them. Those within 0.3 eV can differ, since a flatter band nearby can outweigh that state.", "The empty d shell of Ca is projected on for the shares, and not for the counts.", "The d shell of Ca is wide enough to take in part of the neighbours' states, so its weight in the filled states can be too high.", "The remaining notes are on the crystal's structure and ground state.", "The gap in r²SCAN is typically 20 to 30% too narrow, by our tests."], "caution": "Some of these results are doubtful; see the notes after them.", "values": {"filled_shells": {"P 3p": {"electrons_per_atom": 2.8, "centre_eV": null, "lower_mark_eV": null, "upper_mark_eV": -4.3}, "S 3p": {"electrons_per_atom": 4.8, "centre_eV": -2.01, "lower_mark_eV": -5.2, "upper_mark_eV": -0.4}}, "shares_within_0.3_eV_of_the_valence_band_top_percent": {"S 3p": 96, "Ca 3d": 2, "the rest": 1}, "shares_within_0.3_eV_of_the_conduction_band_bottom_percent": {"S 3p": 38, "Ca 3d": 14, "P 3p": 1, "the rest": 47}, "shares_of_the_highest_filled_state_percent": {"S 3p": 98, "the rest": 1}, "shares_of_the_lowest_empty_state_percent": {"S 3p": 40, "Ca 3d": 9, "the rest": 51}}, "structure": {"cell": {"a": 6.461, "b": 6.564, "c": 7.938, "beta": 105.6}, "sites": [["Na", "2e", 0.2316, 0.25, 0.052], ["Ca", "2e", 0.2309, 0.25, 0.553], ["P", "2e", 0.7759, 0.25, 0.6937], ["S", "2e", 0.5816, 0.25, 0.8559], ["S", "2e", 0.6107, 0.25, 0.4358], ["S", "4f", 0.0185, 0.5051, 0.2579]], "relaxed_in": "r²SCAN", "starting_structure": "a calculated one from the Alexandria database"}, "ground_state": {"method": "r²SCAN", "program": "our DFT code", "energy_above_hull_meV_per_atom": 0, "magnetic_order": "none"}, "notes_on_the_results": {"notes": ["Part of P 3p lies far down, among the s bands, which pull its lower mark down to −12.5 eV, and can pull its centre too, which comes out at −7.56 eV, so neither is given as a value.", "The rest of the states lies in shells that aren't named, such as most elements' outer s, or in no orbital, as between the atoms. At the conduction-band bottom it is so large that the named shells are a poor description. Most metals' empty p shells aren't projected on, so their neighbours' counts and shares take in part of that weight."]}, "run_times": {"this_property": ["Our DFT code, r²SCAN single point with density of states, 2 runs (14 atoms, 4×4×4 k-mesh, 648-point k-mesh for the density of states): 42 to 44 s each on 16 vCPUs (Intel Xeon).", "Of these, the runs added for the analysis of the shells (methods run: r²SCAN) used 11 vCPU-minutes.", "Of these, the runs added for the analysis of the band edges (methods run: r²SCAN) used 12 vCPU-minutes.", "A calculation may also rest on runs that weren't added for it."]}}